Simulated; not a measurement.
{"formula": "FrNp2O6", "space_group": "P-1", "property": "Mössbauer parameters", "of": {"nucleus": "237Np"}, "method": {"name": "r²SCAN", "program": "dft", "known_error": "In our tests its isomer shifts missed 6 measured ones by 6 mm/s on average, of a range of 92."}, "notes": ["The parameters are for atoms at rest. They are calculated with harder PAW data than usual. Velocities are for the γ ray of 59.54 keV. They are calculated without the U, on the structure and in the magnetic order that r²SCAN+U gave. The coupling is eQVzz, for the ground level's tabulated quadrupole moment Q of +3886 mb (Stone, IAEA, INDC(NDS)-0833, 2021). A site's number counts its element's sites in the structure's order.", "The isomer shift is against NpAl₂, from the density at the nucleus by a straight line that is fitted to the measured shifts of 6 sites. So few sites, of which only one is in a metal, make the known error itself unsure. The one of Np(VI) was missed by 16 mm/s when it was left out of the fit. We haven't compared this nucleus's calculated couplings with measured ones.", "Spin–orbit coupling is left out, which can move the gradients at and beside Np. In our tests it moved some heavy elements' by next to nothing, and Bi's in Bi₂Se₃ by over half.", "The gradients are those of the magnetic state, whose order, uneven filling of the orbitals or slight distortion can give a site a gradient or an asymmetry that the structure's symmetry forbids.", "The line was fitted to shifts from −57 to +35 mm/s, so one outside that range may be further off.", "The remaining notes are on the crystal's structure and ground state.", "Nearly all the compounds of Fr from which the hull is built are copies of like elements' compounds, so a missing competing phase is likelier than usual.", "The ground state's moments on neptunium are the spins alone, without the orbital moments that spin–orbit coupling brings. The real moments on neptunium, and their order, may be quite different, or they may vanish.", "With spin–orbit coupling a gap in r²SCAN+U is usually too narrow, so it needn't be nearer the real one than the gap without.", "r²SCAN+U can choose the wrong magnetic order, or give one to a crystal that really has none.", "With a U, an order of the f orbitals can distort a crystal far more than it really does."], "caution": "The crystal's structure or ground state is in some doubt; see the notes after the results.", "values": {"sites": {"Np1": {"isomer_shift_mm_per_s": -33, "quadrupole_coupling_mm_per_s": null}, "Np2": {"isomer_shift_mm_per_s": -58, "quadrupole_coupling_mm_per_s": null}, "Np3": {"isomer_shift_mm_per_s": -33, "quadrupole_coupling_mm_per_s": null}, "Np4": {"isomer_shift_mm_per_s": -59, "quadrupole_coupling_mm_per_s": null}}, "mean_isomer_shift_mm_per_s": -46}, "structure": {"cell": {"a": 7.903, "b": 7.912, "c": 7.921, "alpha": 89.86, "beta": 60.18, "gamma": 60.43}, "sites": [["Fr", "2i", 0.2454, 0.3893, 0.6239], ["Np", "1a", 0, 0, 0], ["Np", "1b", 0, 0, 0.5], ["Np", "1d", 0.5, 0, 0], ["Np", "1e", 0.5, 0.5, 0], ["O", "2i", 0.1348, 0.928, 0.6605], ["O", "2i", 0.2159, 0.709, 0.327], ["O", "2i", 0.2175, 0.0756, 0.9364], ["O", "2i", 0.2736, 0.0688, 0.289], ["O", "2i", 0.2914, 0.6678, 0.9137], ["O", "2i", 0.3674, 0.3318, 0.0572]], "relaxed_in": "r²SCAN+U (U = 1 eV on Np)", "starting_structure": "a guess, made by putting other elements into another crystal's structure, with its cell estimated from like compounds, by learned potentials and a fit to DFT's volumes"}, "ground_state": {"method": "r²SCAN+U", "program": "dft", "energy_above_hull_meV_per_atom": 0, "magnetic_order": "ferrimagnetic"}, "notes_on_the_results": {"notes": ["At Np1 the calculation gives a quadrupole coupling eQVzz of +50.79 mm/s, from Vzz = +26.0 towards a neighbouring O and η = 0.57, with Vzz in 10²¹ V/m².", "At Np2 the calculation gives a quadrupole coupling eQVzz of −17.83 mm/s, from Vzz = −9.11 at 85° to its shortest bond (to O) and η = 0.64, with Vzz in 10²¹ V/m².", "At Np3 the calculation gives a quadrupole coupling eQVzz of +56.23 mm/s, from Vzz = +28.7 towards a neighbouring O and η = 0.73, with Vzz in 10²¹ V/m².", "At Np4 the calculation gives a quadrupole coupling eQVzz of +14.47 mm/s, from Vzz = +7.40 at 30° to its shortest bond (to O) and η = 0.86, with Vzz in 10²¹ V/m².", "No quadrupole coupling is given as a value, since the f shell may be partly filled, and this calculation can't be relied on for which of its orbitals are filled.", "No hyperfine field is given, since at Np it usually comes mostly from the 5f electrons' orbital moment, which needs spin–orbit coupling.", "The remaining notes are on the crystal's structure and ground state.", "The crystal's relaxation began in space group Fd-3m with 18 atoms in the primitive cell, and didn't keep that symmetry.", "The electrons with a U may settle in several states, and this is the lowest that a search found in this cell."]}, "run_times": {"this_property": ["r²SCAN single point, 2 runs (18 atoms, spin-polarised): 46 s (3×3×3 k-mesh) and 2.1 min (5×5×5 k-mesh) on 16 vCPUs (Intel Xeon).", "r²SCAN single point with electric field gradients (18 atoms, 5×5×5 k-mesh, spin-polarised, 800 eV cutoff): 3.9 min on 16 vCPUs (Intel Xeon).", "Together these used 1.8 vCPU-hours."]}}